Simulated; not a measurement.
{"formula": "CuRuF7", "space_group": "Imma", "property": "a calculation that gave no result", "of": {"calculation": "magnetocrystalline anisotropy", "settings": {"functional": "r2SCAN", "self-consistent": false}}, "method": {"name": "magnetocrystalline anisotropy, for the crystal as relaxed in r²SCAN+U (U = 3 eV on Cu)", "program": "dft"}, "notes": ["The remaining notes are on the crystal's structure and ground state.", "r²SCAN+U can choose the wrong magnetic order, or give one to a crystal that really has none.", "Where Cu is beyond divalent, the gap and the moments can be false: r²SCAN with a U gave both to LaCuO₃, whose films are paramagnetic metals (Wang et al., arXiv:2504.07369, 2025)."], "caution": "The crystal's structure or ground state is in some doubt; see the notes after the results.", "structure": {"cell": {"a": 7.017, "b": 11.139, "c": 6.843}, "sites": [["Cu", "4c", 0.25, 0.25, 0.25], ["Ru", "4a", 0, 0, 0], ["F", "4e", 0, 0.25, 0.3364], ["F", "8h", 0, 0.0301, 0.7356], ["F", "16j", 0.1885, 0.1186, 0.0372]], "relaxed_in": "r²SCAN+U (U = 3 eV on Cu)", "starting_structure": "a guess, made by putting other elements into another crystal's structure, and relaxing or resizing it with learned potentials"}, "ground_state": {"method": "r²SCAN+U", "program": "dft", "energy_above_hull_meV_per_atom": 0, "magnetic_order": "antiferromagnetic"}, "notes_on_the_results": {"notes": ["The anisotropy is not settled, since the spins' response to spin–orbit coupling comes out unstable. An unstable response may be the method's fault, or the calculated collinear order may be no minimum.", "The remaining notes are on the crystal's structure and ground state.", "The crystal has moments on Ru, which has no U, and in our tests on such compounds the gap in r²SCAN+U was typically a third of HSE06's.", "The ground state leaves out spin–orbit coupling, which is strong on Ru, and can change or remove the moments, and with them the order and any gap."]}, "run_times": {"this_calculation": ["r²SCAN single point with force-theorem magnetic anisotropy, stopped by an error, 3 runs (18 atoms, 32 k-points, spin-polarised): 34 s to 1.9 min each on 16 vCPUs (AMD EPYC), summing to 3.1 min."]}}